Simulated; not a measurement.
{"formula": "CuHgSCl", "space_group": "Pbam", "property": "Bader charges", "method": {"name": "r²SCAN+rVV10, with Bader's analysis of the density", "program": "our DFT code", "known_error": "In our tests on over 100 crystals, our DFT code's and VASP's mean charges of an element differed by 0.01 e in the median, and by about 0.3 e at most, in perchlorates, where our DFT code's match a calculation with all the electrons."}, "notes": ["Sites are numbered by element in the order of the structure's list, and are given only where an element's atoms differ by 0.05 e or more.", "A Bader charge is not an oxidation state: in a salt it's usually smaller, and in an alloy it also counts how the atoms share the space.", "Our own script averages the atoms' charges, and gives any maximum of the density on a bond between two like atoms of a non-metal or metalloid to those atoms.", "The values leave out spin–orbit coupling.", "The remaining notes are on the crystal's structure and ground state.", "r²SCAN binds monovalent Cu in halides too weakly against divalent Cu and the metal, by 0.3 to 0.5 eV for each Cu atom in our tests against measurement. So it makes the real CuCl, CuBr and CuI unstable, and halides with less Cu too stable.", "r²SCAN+rVV10 puts Cu's and Ag's filled d levels too high, so such a compound's gap is typically 0.6 to 1.1 eV too narrow, and can close."], "caution": "The crystal's structure or ground state is in some doubt; see the notes after the results.", "structure": {"cell": {"a": 9.847, "b": 17.855, "c": 3.989}, "sites": [["Cu", "4g", 0.0664, 0.0668, 0], ["Cu", "4g", 0.0959, 0.625, 0], ["Hg", "4h", 0.0249, 0.2327, 0.5], ["Hg", "4h", 0.2445, 0.3909, 0.5], ["S", "4h", 0.0065, 0.366, 0.5], ["S", "4h", 0.0114, 0.9001, 0.5], ["Cl", "4g", 0.2245, 0.5148, 0], ["Cl", "4g", 0.2526, 0.23, 0]], "relaxed_in": "r²SCAN+rVV10", "starting_structure": "a measured one from the Crystallography Open Database"}, "values": {"mean_charges_e": {"Cu": 0.58, "Hg": 0.62, "S": -0.55, "Cl": -0.65}, "charges_of_unlike_sites_e": {"Cu1": 0.54, "Cu2": 0.61}, "mean_basin_volumes_Å3": {"Cu": 14.3, "Hg": 23.6, "S": 22.6, "Cl": 27.1}}, "ground_state": {"method": "r²SCAN+rVV10", "program": "our DFT code", "energy_above_hull_meV_per_atom": 6, "magnetic_order": "none"}, "notes_on_the_results": {"notes": ["The remaining notes are on the crystal's structure and ground state.", "The crystal's strongest bonds, judged by their lengths, formed layers before its relaxation, and now form a three-dimensional network."]}, "run_times": {"this_property": ["Our DFT code, r²SCAN+rVV10 single point with Bader charges (32 atoms, 72 k-points): 55 s on 16 vCPUs (Intel Xeon)."]}}